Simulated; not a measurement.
{"formula": "BiIrSe", "space_group": "P2_13", "property": "point defect", "of": {"defect": "O on Se's site"}, "method": {"name": "r²SCAN supercell at one k-point, searched from several starting structures in PBEsol, corrected for its size, and set against HSE06's band edges", "program": "VASP 6.6.1, with our DFT code for the band edges and the permittivity, and pydefect 0.10.1 for the correction", "known_error": "This sort of defect wasn't checked systematically, but donors' levels deeper than 0.1 eV were 0.4 eV from measured ones on average, and anion vacancies' 0.6 eV; formation energies were 0.5 eV off for Schottky and Frenkel pairs, nearly all in halides, and a like calculation of neutral oxygen vacancies was 0.8 eV off."}, "notes": ["O₂ is taken as no richer than at 1000 K and 1 bar, and all else is at 0 K.", "The remaining notes are on the crystal's structure and ground state.", "Without spin–orbit coupling, the gap in r²SCAN of a compound of Pb, Bi or Po can be far wider than the real one, as it is in PbTe and Bi₂Te₃.", "With spin–orbit coupling a gap in r²SCAN is usually too narrow, so it needn't be nearer the real one than the gap without."], "caution": "Some of these results are doubtful; see the notes after them.", "values": {"host_band_gap_eV": 1.18, "stable_charges": [0], "transition_levels": [], "formation_energy_with_fermi_level_at_valence_band_top_eV": {"+2": 2.84, "+1": 2.53, "0": 2.23}, "formation_energy_with_fermi_level_in_mid_gap_eV": 2.23, "growth_for_these_energies": {"favours_the_defect": "most", "chemical_potentials_from_elements_at_0_K_eV": {"O": -2.09, "Se": -0.88}, "in_equilibrium_with": ["elemental Ir", "solid IrBi₂ from the Materials Project", "solid Bi₂O₂Se from the Materials Project"]}}, "structure": {"cell": {"a": 6.345}, "sites": [["Bi", "4a", 0.3703, 0.3703, 0.3703], ["Ir", "4a", 0.0132, 0.0132, 0.0132], ["Se", "4a", 0.6208, 0.6208, 0.6208]], "relaxed_in": "r²SCAN", "starting_structure": "a calculated one from the Materials Project"}, "ground_state": {"method": "r²SCAN", "program": "our DFT code", "energy_above_hull_meV_per_atom": 0, "magnetic_order": "none"}, "notes_on_the_results": {"notes": ["Charges from +2 to −2 were calculated, in a supercell of 48 atoms whose images lie 11.0 Å apart. There, at one mean-value k-point, away from Γ, VASP relaxed 14 defect structures with PBEsol, and then, with r²SCAN, the best at each charge that the defect held. A relaxation stops, often at its first step in the second functional, once it is predicted to gain under 4 meV more in the first or 8 meV in the second, and that gain is counted. One that runs out of steps may have up to 50 meV left. The size correction (after Kumagai and Oba) uses a static permittivity of 27.", "Aligned by the mean electrostatic potential, HSE06's valence-band top lies 0.25 eV below r²SCAN's, and its conduction-band bottom 0.14 eV above r²SCAN's, whose gap is 0.78 eV with the supercell's settings. These values leave out spin–orbit coupling, which narrows the ground state's gap by 0.16 eV. Unless it is said below, a deep level stays put while those edges move, so its depth changes by that edge's shift.", "The defect is neutral at every Fermi level, with no level in the gap. No positive state was found to be stable in the gap (though the crossing (+1/0) lies only 0.30 eV inside the valence band).", "At a charge of 0, it has 1 Bi at 2.25 Å and 3 Ir at 2.52 to 2.66 Å, where Se had 3 Ir at 2.57 Å and 1 Bi at 2.75 Å.", "At a charge of +2 it or the atoms near it can rearrange, but the best such structure that was found misses being stable by 0.61 eV where it comes nearest: it has 2 Ir at 2.13 to 2.61 Å and 1 Bi at 2.25 Å, where Se had 3 Ir at 2.57 Å and 1 Bi at 2.75 Å (of which 1 Ir is now 3.36 Å away), and lies 0.7 Å off the site.", "At a charge of +1, where it isn't stable, the last carriers may be the band's own, which only so small a cell holds near the defect. An electron that might trap itself beside it wasn't sought. Only the nearest neighbours are listed, so longer bonds may be left out."]}, "run_times": {"this_property": ["Our DFT code, HSE06 single point with band energies (12 atoms, 54 k-points, bands at 4 k-points): 85 s on 16 vCPUs (AMD EPYC).", "Our DFT code, HSE06 single point (12 atoms, 54 k-points): 32 s on 16 vCPUs (AMD EPYC).", "Our DFT code, r²SCAN single point with band energies (12 atoms, 5×5×5 k-mesh, bands at 4 k-points): 17 s on 4 vCPUs (AMD EPYC).", "Our DFT code, r²SCAN DFPT Γ-point phonons, permittivity and Born charges with their ground state (12 atoms, 5×5×5 k-mesh, further k-points of its own for the field's response): 78 s on 16 vCPUs (AMD EPYC).", "pydefect, finite-size charge corrections, 15 runs: 2 to 4 s each on 4 vCPUs (Intel Xeon), summing to 48 s.", "Its runs, timed or not, include those on the perfect crystal, and any on an element, but not those behind its hull of competing phases."]}}